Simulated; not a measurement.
{"formula": "CuPO4", "space_group": "I-4", "property": "band gap", "method": {"name": "HSE06, without phonons or spin–orbit coupling, but for the values that name the coupling", "program": "dft", "known_error": "In our one test on a compound with trivalent Cu, Ag or Au, the mixed-valent AgO, HSE06's gap was a few tenths of an eV narrower than the measured one, though it often overstates other metals' gaps between d levels."}, "notes": ["If this gap lies between the filled and the empty d levels of Cu, HSE06 may overstate it, since in pyrite it sets such levels over 1 eV farther apart than GW does (Zhang and Jiang, 2021, Front. Chem. 9, 747972).", "HSE06's band edges were sought on its k-mesh, at points where the ground state's bands lie at or near their edges, and where its own levels pointed to a narrower gap. So a place that symmetry doesn't fix is usually taken from those bands, and is only rough.", "Coordinates of k are in the reciprocal axes of the conventional cell."], "caution": "The crystal's structure or ground state is in some doubt; see the notes after the results.", "values": {"band_gap_eV": 1.78, "gap_type": "indirect", "valence_top_at": "zone-boundary point k = (1, 0, 0)", "conduction_bottom_at": "Γ", "least_direct_gap_eV": 2.27, "least_direct_gap_at": "near k = (0.25, 0.5, 0)", "band_gap_with_spin_orbit_eV": 1.77}, "structure": {"cell": {"a": 5.513, "c": 4.678}, "sites": [["Cu", "2a", 0, 0, 0], ["P", "2c", 0, 0.5, 0.25], ["O", "8g", 0.1219, 0.3052, 0.0619]], "relaxed_in": "r²SCAN", "starting_structure": "a calculated one from the Materials Project"}, "ground_state": {"method": "r²SCAN", "program": "dft", "energy_above_hull_meV_per_atom": 137, "band_gap_eV": 0.51, "magnetic_order": "none"}, "notes_on_the_results": {"notes": ["The gap with spin–orbit coupling is HSE06's, less the 0.01 eV that the coupling takes from the gap in r²SCAN on this structure.", "In hindsight, the test on AgO probably shows no error of HSE06's.", "The remaining notes are on the crystal's structure and ground state.", "Another structure of this formula, one built by analogy with a form of AuPO₄, in space group C2/c, lies 64 meV per atom below the crystal."]}, "run_times": {"this_property": ["HSE06 single point with band energies (6 atoms, 192 k-points, bands at 5 k-points): 16 s on 16 vCPUs (AMD EPYC).", "r²SCAN+SOC single point with band energies (6 atoms, 192 k-points, with a search for the band edges over many further k-points): 10 s on 16 vCPUs (AMD EPYC).", "Together these used 6.9 vCPU-minutes.", "Of these, the runs added for a study of the band edges with spin–orbit coupling (methods run: r²SCAN+SOC) used 2.7 vCPU-minutes.", "A calculation may also rest on runs that weren't added for it."]}}